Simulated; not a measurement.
{"formula": "Ca3As4", "space_group": "Fdd2", "property": "refractive index and optical absorption", "method": {"name": "r²SCAN+rVV10 by independent particles, moved to HSE06's gap, without excitons, local fields, phonons or spin–orbit coupling", "program": "dft", "known_error": "In our tests on 54 crystals with direct gaps over 1.2 eV, it missed the refractive index measured below the gap by 3% on average, while Abbe numbers were about a quarter too high, and absorption near the edge was often only half the measured."}, "notes": ["Local fields, which are strong in a molecule or a molecular ion, would lower the index most along its bonds, and can halve the birefringence."], "caution": "The crystal's structure or ground state is in some doubt; see the notes after the results.", "structure": {"cell": {"a": 14.242, "b": 16.889, "c": 5.686}, "sites": [["Ca", "8a", 0, 0, 0], ["Ca", "16b", 0.0045, 0.1669, 0.4563], ["As", "16b", 0.0831, 0.3312, 0.4636], ["As", "16b", 0.0889, 0.4949, 0.0034]], "relaxed_in": "r²SCAN+rVV10", "starting_structure": "a calculated one, made by putting other elements into a structure from the Materials Project or the Crystallography Open Database and relaxing it with the learned potential PET-OMat"}, "values": {"refractive_index_at_long_wavelengths": 3.43, "electronic_permittivity": 11.8, "refractive_index_at_589_nm": 3.89, "refractive_index_at_589_nm_by_polarisation": {"along a": 4.73, "along b": 3.4, "along c": 3.41}, "birefringence_at_long_wavelengths": 0.587, "birefringence_at_589_nm": 1.325, "abbe_number": null, "onset_of_direct_absorption_at_1_per_μm_eV": 1.4, "onset_above_band_gap_eV": 0.42, "onset_of_direct_absorption_at_10_per_μm_eV": 1.69, "direct_absorption_at_589_nm_per_μm": 28, "efficiency_of_an_ideal_solar_cell_0.5_μm_thick_by_direct_absorption_percent": 21.4}, "ground_state": {"method": "r²SCAN+rVV10", "program": "dft", "energy_above_hull_meV_per_atom": 3, "magnetic_order": "none"}, "notes_on_the_results": {"notes": ["Every transition is moved up by 0.32 eV, which makes the least direct gap 1.26 eV, as in HSE06. The band gap in HSE06 is 0.98 eV, and without phonons nothing is absorbed between the two.", "The transition across r²SCAN+rVV10's least direct gap, at Γ, is allowed: its Kane energy 2|p|²/m is 1.15 eV, as a mean over polarisations (1.4 along a, 2.1 along b and 0.00 along c). That is summed over the 2 transitions within about 0.03 eV of the lowest.", "Some polarisation reaches 1 per μm at 1.33 eV, and at 1.51 eV all of them do, a spread of 0.17 eV. By axis, it is first reached at 1.36 eV along a, 1.33 eV along b and 1.51 eV along c.", "Up to 8 eV, the mean ε₂, smoothed, has peaks of 15 at 2.4 eV, 11 at 3.2 eV and 12 at 4.5 eV.", "Light of 589 nm lies above the direct gap, so the index there is the real part of a complex one, which we haven't tested and which can change fast with the wavelength. The mean index doesn't rise from 656 nm to 486, where it is 3.89 and 2.77, so it has no Abbe number.", "Sunlight (AM1.5G) offers 49.2 mA/cm² above the band gap of 0.98 eV, of which a film 500 nm thick on a mirror, with no reflection at its front, absorbs 34.0 by direct transitions. With only the radiative loss of a perfect absorber with that gap, a film's efficiency would be 21.4%.", "The onsets share the error of HSE06's gap. In our tests on 27 semiconductors to which it gave under 1 eV, HSE06 missed the measured gap by 0.2 eV on average.", "The remaining notes are on the crystal's structure and ground state.", "At its size, the gap in r²SCAN+rVV10 is typically 20 to 40% too narrow, by our tests, and can be under half the real one."]}, "run_times": {"this_property": ["HSE06 single point with band energies (14 atoms, 75 k-points, bands at 6 k-points): 1.8 min on 16 vCPUs (AMD EPYC).", "r²SCAN+rVV10 single point with independent-particle optics, 2 runs (14 atoms, 108 k-points): 92 s (1 k-point for the optics, 52 empty bands) and 17 min (93 empty bands) on 4 vCPUs (AMD EPYC).", "Together these used 1.7 vCPU-hours."]}}